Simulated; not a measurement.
{"formula": "Ca", "space_group": "Fm-3m", "property": "thermal expansion", "method": {"name": "the quasi-harmonic approximation to first order (Grüneisen's relation), by finite displacements in r²SCAN", "program": "The DFT code for the forces and stresses, with our own scripts for the phonons and their sums", "known_error": "In our test of r²SCAN on 24 metals, mostly elements, the mean coefficient near 300 K was typically 10% from the measured one, and nine in ten were within 27%."}, "notes": ["The phonons are frozen waves at 6 special wavevectors, in supercells of up to 6 atoms, with the crystal pulled and pushed by up to 0.8%.", "The modes and the stiffness are kept as at 0 K, so above 300 K a real crystal's coefficient usually rises further than these do.", "The full quasi-harmonic approximation, which lets the crystal soften as it swells, is no surer than the first order. Here the full approximation takes each frequency as a straight line in the strain. In our test on seven cubic crystals, a fifth to a third of its rise over the first-order value came from that simplification.", "In our test, a finer set of wavevectors typically moved the Grüneisen parameter of a group of modes by under 0.1, but by up to 0.4, and its mean frequency by up to 6%.", "The listed modes are at the volume of 0 K, and their Grüneisen parameters are for pressure from all sides. A single mode's is less sure than a group's, above all at a low frequency.", "Left out are defects, melting and other changes of phase, and any anharmonicity beyond the modes' shift with strain.", "A mean coefficient is over the directions, and at one temperature unless a range is named. The bulk moduli are Reuss's bound. Those at 0 and 300 K are the static lattice's at those temperatures' volumes, so they have only the softening that comes from swelling. The modes are grouped by frequency, and their Grüneisen parameters are weighted by heat capacity. Those, the thermal pressures and any compliances are at the volume of 0 K with zero-point motion, and the mean coefficient is the thermal pressure over three times the modulus there.", "Wavevectors q are in the reciprocal axes of the conventional cell."], "structure": {"cell": {"a": 5.568}, "sites": [["Ca", "4a", 0, 0, 0]], "relaxed_in": "r²SCAN", "starting_structure": "a measured one from the Crystallography Open Database"}, "values": {"mean_linear_expansion_at_300_K_1e-6_per_K": 18.8, "mean_linear_expansion_by_temperature_1e-6_per_K": {"100 K": 14.9, "200 K": 18.0, "300 K": 18.8, "400 K": 19.1, "500 K": 19.2, "700 K": 19.4, "1000 K": null, "1300 K": null}, "mean_linear_expansion_from_300_to_1000_K_1e-6_per_K": null, "fully_quasi_harmonic_expansion_at_300_K_1e-6_per_K": 20, "electrons_part_of_expansion_1e-6_per_K": 0.1, "mean_gruneisen_parameter_at_300_K": 1.04, "mean_frequency_by_third_of_the_modes_cm-1": {"lowest": 76, "middle": 118, "highest": 148}, "gruneisen_parameter_by_third_of_the_modes": {"lowest": 0.7, "middle": 1.0, "highest": 1.4}, "part_of_mean_expansion_by_third_of_the_modes_1e-6_per_K": {"lowest": 4.4, "middle": 6.1, "highest": 8.2}, "thermal_pressure_at_300_K_MPa_per_K": 1.0, "zero_point_swelling_percent_of_volume": 0.51, "volume_at_300_K_Å3_per_atom": 43.93, "density_at_300_K_g_per_cm3": 1.52, "static_bulk_modulus_GPa": 18, "bulk_modulus_at_0_K_GPa": 18, "bulk_modulus_at_300_K_GPa": 17, "heat_capacity_at_constant_pressure_at_300_K_J_per_K_mol_atoms": 25.5, "specific_heat_at_300_K_J_per_g_K": 0.637, "electrons_part_of_heat_capacity_J_per_K_mol_atoms": 0.8, "calculated_wavevectors": [{"at": "q = (1/6, 1/6, 1/6)", "percent_of_zone": 7.4, "modes_as_cm-1_and_gruneisen_parameter": [[38, 0.5], [38, 0.5], [84, 1.2]]}, {"at": "L", "percent_of_zone": 3.7, "modes_as_cm-1_and_gruneisen_parameter": [[76, 0.5], [76, 0.5], [158, 1.6]]}, {"at": "q = (1/2, 1/6, 1/6)", "percent_of_zone": 22.2, "modes_as_cm-1_and_gruneisen_parameter": [[82, 0.9], [89, 0.8], [131, 1.4]]}, {"at": "q = (1/2, 1/2, 1/6)", "percent_of_zone": 22.2, "modes_as_cm-1_and_gruneisen_parameter": [[75, 0.5], [110, 1.1], [148, 1.5]]}, {"at": "q = (5/6, 1/6, 1/6)", "percent_of_zone": 22.2, "modes_as_cm-1_and_gruneisen_parameter": [[119, 0.9], [128, 1.1], [159, 1.5]]}, {"at": "q = (5/6, 1/2, 1/6)", "percent_of_zone": 22.2, "modes_as_cm-1_and_gruneisen_parameter": [[102, 0.8], [137, 1.3], [153, 1.4]]}]}, "measured": ["The measured bulk modulus is 18.4 GPa (quoted by Jana et al., arXiv:1807.00350, 2018).", "The measured heat capacity is 25.9 J/(K·mol of atoms), at 298 K, from a thermochemical table (quoted by the CRC Handbook of Chemistry and Physics, 2000).", "Measured: Grüneisen parameter 1.16 (from cV/beta extrapolated to 0 K).", "Measured: Grüneisen parameter 1.1.", "Measured: Grüneisen parameter 1.2.", "Measured: bulk modulus 18.26 GPa.", "Measured: bulk modulus 17.2 GPa (fcc, 298 K, annealed).", "Measured: bulk modulus 17 GPa (fcc).", "Measured: density 1.54 g/cm³ (given as relative density).", "Measured: density 1.55 g/cm³ (α, 300 K).", "Measured: heat capacity 26 J/(mol K), or 26 J/(K·mol of atoms) (298 K).", "Measured: heat capacity 25 J/(mol K) (273 to 373 K, mean over range).", "Measured: heat capacity 26 J/(K·mol of atoms) (298 K).", "Measured: linear thermal expansion coefficient 22.5 10⁻⁶/K (298 K).", "Measured: linear thermal expansion coefficient 22.3 10⁻⁶/K (α, fcc, 273 to 673 K, average over range).", "Measured: volume 43.93 Å³/atom (298 K, diffraction).", "Measured: volume 43.63 Å³/atom (299 K, diffraction)."], "ground_state": {"method": "r²SCAN", "program": "dft", "energy_above_hull_meV_per_atom": 0, "magnetic_order": "none"}, "notes_on_the_results": {"notes": ["The wavevectors were chosen by the learned potentials PET-OMAD and PET-MAD, which give 21.2 and 19.6 × 10⁻⁶/K for the mean coefficient at 300 K, on structures that the potentials relaxed and DFT didn't. In our tests such a set typically missed a denser one's mean coefficient by 1%, and one time in ten by 4%.", "By 1000 K its mean length has changed by over 1.7%, beyond which this first-order theory isn't trusted. At face value, and if the crystal stays solid, its mean coefficients in 10⁻⁶/K are 19.5 at 1000 K, 19.7 at 1300 K and an average of 19.3 from 300 to 1000 K, none of which is counted as a result.", "No mode at these wavevectors has a negative Grüneisen parameter.", "In DFT the crystal has no imaginary mode at the wavevectors that were calculated for these numbers, near the volume that zero-point motion gives it. The electrons are smeared by 0.25 eV, which can hide an instability that comes from states near the Fermi level. The crystal is stable throughout the zone in the learned potentials PET-OMAD, PET-MAD and PET-OMat, on structures that the potentials relaxed and DFT didn't.", "A separate calculation of its harmonic spectrum, by frozen waves, found no imaginary mode at its own wavevectors."]}, "run_times": {"this_property": ["The learned potential PET-OMAD, relaxation, and quasi-harmonic phonons in supercells (1-atom unit cell): 16 s on 4 vCPUs (AMD EPYC).", "The learned potential PET-MAD, relaxation, and quasi-harmonic phonons in supercells (1-atom unit cell): 20 s on 4 vCPUs (AMD EPYC).", "The learned potential PET-OMat, relaxation, and quasi-harmonic phonons in supercells (1-atom unit cell): 16 s on 4 vCPUs (AMD EPYC).", "r²SCAN single point, 18 runs: from 6 s (1 atom, 17×17×17 k-mesh) to 33 s (6 atoms, 120 k-points) on 4 vCPUs (AMD EPYC), summing to 5.2 min.", "Together these used 24 vCPU-minutes."]}}